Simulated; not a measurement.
{"formula": "Pd8CuAl2", "space_group": "C2/m", "property": "electric field gradients and quadrupole couplings", "method": {"name": "r²SCAN", "program": "our DFT code", "known_error": "In our tests on 74 crystals, 83 quadrupole couplings of various elements lay typically 10% from the measured ones, and within 25% four times in five, though small ones can be far off."}, "notes": ["The gradients are for atoms at rest. Vzz is the tensor's principal value of largest size. A coupling is the size of eQVzz/h, for the isotope's tabulated quadrupole moment Q (Stone, IAEA, INDC(NDS)-0833, 2021). A site's number counts its element's sites in the structure's order."], "caution": "Some of these results are doubtful; see the notes after them.", "values": {"sites": {"Pd1": {"Vzz_1e21_V_per_m2": 3.75, "asymmetry": 0.21, "isotope": "105Pd", "quadrupole_coupling_size_MHz": 59.9, "highest_NQR_line_MHz": 17.8}, "Pd2": {"Vzz_1e21_V_per_m2": 2.86, "asymmetry": 0.01, "isotope": "105Pd", "quadrupole_coupling_size_MHz": 45.6, "highest_NQR_line_MHz": 13.7}, "Pd3": {"Vzz_1e21_V_per_m2": 4.97, "asymmetry": 0.78, "isotope": "105Pd", "quadrupole_coupling_size_MHz": 79.4, "highest_NQR_line_MHz": 21.8}, "Pd4": {"Vzz_1e21_V_per_m2": 2.95, "asymmetry": 0.32, "isotope": "105Pd", "quadrupole_coupling_size_MHz": 47.0, "highest_NQR_line_MHz": 13.8}, "Cu": {"Vzz_1e21_V_per_m2": -0.5, "asymmetry": 0.18, "Vzz_axis": "towards a neighbouring Pd", "isotope": "63Cu", "quadrupole_coupling_size_MHz": 2.69, "highest_NQR_line_MHz": 1.35}, "Al": {"Vzz_1e21_V_per_m2": -1.07, "asymmetry": 0.36, "isotope": "27Al", "quadrupole_coupling_size_MHz": 3.78, "highest_NQR_line_MHz": 1.11}}}, "structure": {"cell": {"a": 13.437, "b": 4.046, "c": 6.149, "beta": 108.81}, "sites": [["Pd", "4i", 0.1038, 0, 0.4632], ["Pd", "4i", 0.1759, 0, 0.9285], ["Pd", "4i", 0.3476, 0, 0.7862], ["Pd", "4i", 0.4583, 0, 0.2666], ["Cu", "2a", 0, 0, 0], ["Al", "4i", 0.2815, 0, 0.3437]], "relaxed_in": "r²SCAN", "starting_structure": "a calculated one from the Alexandria database"}, "ground_state": {"method": "r²SCAN", "program": "our DFT code", "energy_above_hull_meV_per_atom": 33, "magnetic_order": "none"}, "notes_on_the_results": {"notes": ["At Cu, a coarser mesh of k-points changes the gradient by 11%.", "By Löwdin's projections, Cu's d orbitals hold 9.77 electrons, and dxy + dx²−y² − (dxz + dyz)/2 − dz² is +0.03, with z along the axis of Vzz. These counts move charge from anions to cations, so they compare only between sites with like neighbours, and to about 0.03 electron. A positive imbalance makes Vzz more positive, but uneven p orbitals, which aren't counted, often outweigh it.", "The gradient at Pd1, Pd2, Pd3 and Pd4 is what is left of large parts that cancel. In our repeats of gradients over 0.3 × 10²¹ V/m² that passed our other checks, our DFT code's and VASP's sizes differed by over a quarter at 3 of 36 sites of Pd and 12 of 55 of Pt.", "At Pd1, Pd2, Pd3, Pd4 and Al, a coarser mesh of k-points may change the gradient by up to a quarter, or by 0.04 × 10²¹ V/m² where it is small."]}, "run_times": {"this_property": ["Our DFT code, r²SCAN single point with electric field gradients, 2 runs (11 atoms): 15 s (576 k-points) and 21 s (1,280 k-points) on 16 vCPUs (AMD EPYC).", "Our DFT code, r²SCAN single point (11 atoms, 576 k-points): 16 s on 16 vCPUs (AMD EPYC).", "Together these used 14 vCPU-minutes."]}}